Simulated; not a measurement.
{"formula": "Sc4CoNi3", "space_group": "P4/mmm", "property": "magnetocrystalline anisotropy and orbital moments", "method": {"name": "r²SCAN with spin–orbit coupling, in the projected form, by second variation, summed by tetrahedra", "program": "dft", "known_error": "On 20 ferromagnetic metals in our tests, given their measured structures and orders, it had the measured easy direction for 16 and the anisotropy constant within a factor of two for 10, but another order can reverse its sign. r²SCAN has no unique form for spins that can tilt. On 60 random magnets with small cells, in the DFT code but with smearing, older PAW data and coarser k-meshes, the spin–orbit part in its multicollinear form, which we trust less, differed from the projected form's by a median of 21%, and had the other sign for 6. In the projected form, second variation came within 10% of self-consistent runs for 56 of the 58 of those that had both."}, "notes": ["The anisotropy is for 0 K, and includes the dipolar energy. We haven't tested the orbital moments against measurements.", "An element's sites are numbered as they come in the structure.", "The remaining notes are on the crystal's structure and ground state.", "r²SCAN puts the magnetic metals Cr, Fe and Co too low in energy beside many of their compounds, so one that has been made can seem unstable, most of all where that element is among its competing phases.", "r²SCAN can give a metal moments that are too large, or that the real one lacks, and can choose the wrong order."], "values": {"anisotropy_constant_MJ_per_m3": -0.039, "anisotropy_energy_meV_per_magnetic_atom": -0.03, "easy_plane_at_right_angles_to": "c", "direction_is_clear_of_the_k_point_error": true, "orbital_moments_μB": {"spins along c": {"Sc1": -0.006, "Co": 0.043, "Ni2": 0.01}, "spins along a": {"Sc1": -0.005, "Co": 0.047, "Ni2": 0.015}}}, "structure": {"cell": {"a": 3.158, "c": 12.511}, "sites": [["Sc", "2g", 0, 0, 0.1238], ["Sc", "2g", 0, 0, 0.3752], ["Co", "1c", 0.5, 0.5, 0], ["Ni", "1d", 0.5, 0.5, 0.5], ["Ni", "2h", 0.5, 0.5, 0.2529]], "relaxed_in": "r²SCAN", "starting_structure": "a calculated one from the Alexandria database"}, "ground_state": {"method": "r²SCAN", "program": "dft", "energy_above_hull_meV_per_atom": 4, "magnetic_order": "antiferromagnetic"}, "notes_on_the_results": {"notes": ["In the calculated order, spins are parallel out to 11.39 Å, and opposed in all of the Co–Co pairs at 12.51 Å and in none at 12.63 Å. The real crystal's pattern can be another.", "Spin–orbit coupling is added to the collinear state by second variation. In r²SCAN the spin moments within atomic spheres are Sc1 ±0.18, Co ±1.34, Ni2 ±0.21 μB.", "The spins lie in the plane at right angles to c. Along c they cost 0.0301 meV per magnetic atom more, so K = −0.0387 MJ/m³, to within about 0.0004 from the k-points and how they are summed.", "In meV per magnetic atom, the energy along a less that along c is made of −0.0234 from spin–orbit coupling in second variation with smearing, +0.0002 from removing the smearing and −0.0069 from the dipolar fields between the atoms (without a sample's shape). Half the change in each element's spin–orbit energy is Sc +0.0005, Co −0.0391, Ni +0.0153. That splits what two elements cause together equally between them, and would add up to the first part if second order were exact.", "Orbital moments are means over a site's atoms, projected on orthogonalised (Löwdin) atomic orbitals, in second variation, and positive where parallel to the atom's spin.", "The dipolar part is summed over the spin density of the run without spin–orbit coupling. It leaves out each atom's field on itself, taking an atom to be all the points that lie nearest to it. With touching spheres as the atoms, it would be −0.0065 meV per magnetic atom, in place of −0.0069.", "In its projected form, r²SCAN sees the spin density only along the direction that is being tested, so a tilt of the spins away from that direction has no exchange field.", "The finest k-mesh has 1,296 points. The directions' energies are summed on it by tetrahedra, which have no smearing but converge more slowly with the k-mesh. The density, the spin and orbital moments and the elements' shares have a Gaussian smearing of 0.1 eV. The PAW data and the cutoff, of 561 eV, are the defaults of the DFT code."]}, "run_times": {"this_property": ["r²SCAN single point (16 atoms, 162 k-points, spin-polarised): 36 s on 8 vCPUs (Intel Xeon).", "NumPy and SciPy, dipolar sum over the spin density: 8 s on 8 vCPUs (Intel Xeon).", "r²SCAN single point with force-theorem magnetic anisotropy, continued from the converged state, 2 runs (16 atoms, 162 k-points, spin-polarised): 76 s and 3.6 min (1,296-point k-mesh for the non-self-consistent bands) on 8 vCPUs (Intel Xeon).", "Together these used 45 vCPU-minutes."]}}